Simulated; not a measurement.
{"series": "Core levels after adsorption of tBuOH on Ru(0001)", "what_changes": "how the surface is ended", "about": "These values are gathered from the members' own records, and the series may have further members that aren't given here. A pair of members is compared in the methods that have both. The methods disagree on it if two put it in opposite orders, each by more than any stated margin, and it's otherwise too close to tell if one is within that margin. Signs are counted likewise. A percentage is null where the mean size is within the margin. Agreement between methods doesn't show that they're right.", "quantities": [{"quantity": "O 1s binding energy from the Fermi level, in eV", "methods_and_checks": ["Plane-wave PAW DFT in VASP 6.6.1, as the difference of total energies with and without a core hole, corrected on a surface for the hole's periodic images. Each functional takes the same structure, which r²SCAN+rVV10 in our DFT code relaxed, mostly from a learned potential's proposal. Each element's binding energies are tied to one measured line, so the functionals' agreement on their size shows little, and it's their changes between members that test them. The runs have a frozen core, and on our test molecules r²SCAN's 2p shifts of Al, Si, P and S were on average 6 to 7% larger than all-electron PySCF's, by up to 0.6 eV, and some metals' were off by as large a share or more. A small shift whose initial- and final-state parts nearly cancel can be off by a larger one. A member with unlike atoms of an element gives the sort that its note names. Unless the quantity names an element, that atom can be of another element from one member to the next, as the one that binds comes first. Outside metals each face has its own zero, its vacuum level, so a change of binding energy between faces includes that of their potentials, and spectra wouldn't show it as it stands. Members can differ in their site and coverage, and their own records have the known errors."], "members": [{"member": "bare Ru(0001)", "note": "1s of O in tBuOH, bonded to H and C, and to Ru of the surface; its sort is unchecked against measurements", "r²SCAN": 532.75, "RPBE": 532.71, "PBEsol": 532.72}, {"member": "Ru(0001), with a quarter layer of O in hcp hollows (2×2)", "note": "1s of O in tBuOH, bonded to H and C, and to Ru of the surface; its sort is unchecked against measurements", "r²SCAN": 532.55, "RPBE": 532.55, "PBEsol": 532.56}], "agreement": {"margin": 0.1, "all methods": {"on_each_member's_sign": {"agree": 2, "disagree": 0}, "on_each_pair's_order": {"agree": 1, "disagree": 0}}, "RPBE against r²SCAN": {"on_each_member's_sign": {"agree": 2, "disagree": 0}, "on_each_pair's_order": {"agree": 1, "disagree": 0}, "mean_difference": -0.02, "mean_absolute_difference_as_percent_of_the_mean_size": 0.0, "mean_absolute_difference_in_changes_between_members_as_percent_of_their_mean_size": 20.0}, "PBEsol against r²SCAN": {"on_each_member's_sign": {"agree": 2, "disagree": 0}, "on_each_pair's_order": {"agree": 1, "disagree": 0}, "mean_difference": -0.01, "mean_absolute_difference_as_percent_of_the_mean_size": 0.0, "mean_absolute_difference_in_changes_between_members_as_percent_of_their_mean_size": 20.0}}}, {"quantity": "shift from free tBuOH's O bonded to H and C, in eV", "methods_and_checks": ["Plane-wave PAW DFT in VASP 6.6.1, as the difference of total energies with and without a core hole, corrected on a surface for the hole's periodic images. Each functional takes the same structure, which r²SCAN+rVV10 in our DFT code relaxed, mostly from a learned potential's proposal. Each element's binding energies are tied to one measured line, so the functionals' agreement on their size shows little, and it's their changes between members that test them. The runs have a frozen core, and on our test molecules r²SCAN's 2p shifts of Al, Si, P and S were on average 6 to 7% larger than all-electron PySCF's, by up to 0.6 eV, and some metals' were off by as large a share or more. A small shift whose initial- and final-state parts nearly cancel can be off by a larger one. A member with unlike atoms of an element gives the sort that its note names. Unless the quantity names an element, that atom can be of another element from one member to the next, as the one that binds comes first. Outside metals each face has its own zero, its vacuum level, so a change of binding energy between faces includes that of their potentials, and spectra wouldn't show it as it stands. Members can differ in their site and coverage, and their own records have the known errors."], "members": [{"member": "bare Ru(0001)", "note": "1s of O in tBuOH, bonded to H and C, and to Ru of the surface; counted from free tBuOH's O bonded to H and C; its sort is unchecked against measurements", "r²SCAN": -0.48, "RPBE": -0.65, "PBEsol": -0.45}, {"member": "Ru(0001), with a quarter layer of O in hcp hollows (2×2)", "note": "1s of O in tBuOH, bonded to H and C, and to Ru of the surface; counted from free tBuOH's O bonded to H and C; its sort is unchecked against measurements", "r²SCAN": -0.52, "RPBE": -0.66, "PBEsol": -0.48}], "agreement": {"margin": 0.1, "all methods": {"on_each_member's_sign": {"agree": 2, "disagree": 0}, "on_each_pair's_order": {"agree": 0, "disagree": 0, "too_close_to_tell": 1}}, "RPBE against r²SCAN": {"on_each_member's_sign": {"agree": 2, "disagree": 0}, "on_each_pair's_order": {"agree": 0, "disagree": 0, "too_close_to_tell": 1}, "mean_difference": -0.155, "mean_absolute_difference_as_percent_of_the_mean_size": 31.0, "mean_absolute_difference_in_changes_between_members_as_percent_of_their_mean_size": null}, "PBEsol against r²SCAN": {"on_each_member's_sign": {"agree": 2, "disagree": 0}, "on_each_pair's_order": {"agree": 0, "disagree": 0, "too_close_to_tell": 1}, "mean_difference": 0.035, "mean_absolute_difference_as_percent_of_the_mean_size": 7.0, "mean_absolute_difference_in_changes_between_members_as_percent_of_their_mean_size": null}}}, {"quantity": "C 1s binding energy from the Fermi level, in eV", "methods_and_checks": ["Plane-wave PAW DFT in VASP 6.6.1, as the difference of total energies with and without a core hole, corrected on a surface for the hole's periodic images. Each functional takes the same structure, which r²SCAN+rVV10 in our DFT code relaxed, mostly from a learned potential's proposal. Each element's binding energies are tied to one measured line, so the functionals' agreement on their size shows little, and it's their changes between members that test them. The runs have a frozen core, and on our test molecules r²SCAN's 2p shifts of Al, Si, P and S were on average 6 to 7% larger than all-electron PySCF's, by up to 0.6 eV, and some metals' were off by as large a share or more. A small shift whose initial- and final-state parts nearly cancel can be off by a larger one. A member with unlike atoms of an element gives the sort that its note names. Unless the quantity names an element, that atom can be of another element from one member to the next, as the one that binds comes first. Outside metals each face has its own zero, its vacuum level, so a change of binding energy between faces includes that of their potentials, and spectra wouldn't show it as it stands. Members can differ in their site and coverage, and their own records have the known errors."], "members": [{"member": "bare Ru(0001)", "note": "1s of C in tBuOH, bonded to O and 3 C; its sort is unchecked against measurements", "r²SCAN": 286.86, "RPBE": 286.78, "PBEsol": 286.78}, {"member": "Ru(0001), with a quarter layer of O in hcp hollows (2×2)", "note": "1s of C in tBuOH, bonded to O and 3 C; its own record has a doubt; its sort is unchecked against measurements. With a hole in every cell the work function is under 2 eV, so the species probably draws too many electrons.", "r²SCAN": 286.63, "RPBE": 286.62, "PBEsol": 286.61}], "agreement": {"margin": 0.1, "all methods": {"on_each_member's_sign": {"agree": 2, "disagree": 0}, "on_each_pair's_order": {"agree": 1, "disagree": 0}}, "RPBE against r²SCAN": {"on_each_member's_sign": {"agree": 2, "disagree": 0}, "on_each_pair's_order": {"agree": 1, "disagree": 0}, "mean_difference": -0.045, "mean_absolute_difference_as_percent_of_the_mean_size": 0.0, "mean_absolute_difference_in_changes_between_members_as_percent_of_their_mean_size": 30.4}, "PBEsol against r²SCAN": {"on_each_member's_sign": {"agree": 2, "disagree": 0}, "on_each_pair's_order": {"agree": 1, "disagree": 0}, "mean_difference": -0.05, "mean_absolute_difference_as_percent_of_the_mean_size": 0.0, "mean_absolute_difference_in_changes_between_members_as_percent_of_their_mean_size": 26.1}}}, {"quantity": "shift from free tBuOH's C bonded to O and 3 C, in eV", "methods_and_checks": ["Plane-wave PAW DFT in VASP 6.6.1, as the difference of total energies with and without a core hole, corrected on a surface for the hole's periodic images. Each functional takes the same structure, which r²SCAN+rVV10 in our DFT code relaxed, mostly from a learned potential's proposal. Each element's binding energies are tied to one measured line, so the functionals' agreement on their size shows little, and it's their changes between members that test them. The runs have a frozen core, and on our test molecules r²SCAN's 2p shifts of Al, Si, P and S were on average 6 to 7% larger than all-electron PySCF's, by up to 0.6 eV, and some metals' were off by as large a share or more. A small shift whose initial- and final-state parts nearly cancel can be off by a larger one. A member with unlike atoms of an element gives the sort that its note names. Unless the quantity names an element, that atom can be of another element from one member to the next, as the one that binds comes first. Outside metals each face has its own zero, its vacuum level, so a change of binding energy between faces includes that of their potentials, and spectra wouldn't show it as it stands. Members can differ in their site and coverage, and their own records have the known errors."], "members": [{"member": "bare Ru(0001)", "note": "1s of C in tBuOH, bonded to O and 3 C; counted from free tBuOH's C bonded to O and 3 C; its sort is unchecked against measurements", "r²SCAN": -0.3, "RPBE": -0.48, "PBEsol": -0.35}, {"member": "Ru(0001), with a quarter layer of O in hcp hollows (2×2)", "note": "1s of C in tBuOH, bonded to O and 3 C; counted from free tBuOH's C bonded to O and 3 C; its own record has a doubt; its sort is unchecked against measurements. With a hole in every cell the work function is under 2 eV, so the species probably draws too many electrons.", "r²SCAN": -0.37, "RPBE": -0.49, "PBEsol": -0.39}], "agreement": {"margin": 0.1, "all methods": {"on_each_member's_sign": {"agree": 2, "disagree": 0}, "on_each_pair's_order": {"agree": 0, "disagree": 0, "too_close_to_tell": 1}}, "RPBE against r²SCAN": {"on_each_member's_sign": {"agree": 2, "disagree": 0}, "on_each_pair's_order": {"agree": 0, "disagree": 0, "too_close_to_tell": 1}, "mean_difference": -0.15, "mean_absolute_difference_as_percent_of_the_mean_size": 44.8, "mean_absolute_difference_in_changes_between_members_as_percent_of_their_mean_size": null}, "PBEsol against r²SCAN": {"on_each_member's_sign": {"agree": 2, "disagree": 0}, "on_each_pair's_order": {"agree": 0, "disagree": 0, "too_close_to_tell": 1}, "mean_difference": -0.035, "mean_absolute_difference_as_percent_of_the_mean_size": 10.4, "mean_absolute_difference_in_changes_between_members_as_percent_of_their_mean_size": null}}}, {"quantity": "shift from free tBuOH's C bonded to 3 H and C, in eV", "methods_and_checks": ["Plane-wave PAW DFT in VASP 6.6.1, as the difference of total energies with and without a core hole, corrected on a surface for the hole's periodic images. Each functional takes the same structure, which r²SCAN+rVV10 in our DFT code relaxed, mostly from a learned potential's proposal. Each element's binding energies are tied to one measured line, so the functionals' agreement on their size shows little, and it's their changes between members that test them. The runs have a frozen core, and on our test molecules r²SCAN's 2p shifts of Al, Si, P and S were on average 6 to 7% larger than all-electron PySCF's, by up to 0.6 eV, and some metals' were off by as large a share or more. A small shift whose initial- and final-state parts nearly cancel can be off by a larger one. A member with unlike atoms of an element gives the sort that its note names. Unless the quantity names an element, that atom can be of another element from one member to the next, as the one that binds comes first. Outside metals each face has its own zero, its vacuum level, so a change of binding energy between faces includes that of their potentials, and spectra wouldn't show it as it stands. Members can differ in their site and coverage, and their own records have the known errors."], "members": [{"member": "bare Ru(0001)", "note": "1s of C in tBuOH, bonded to 3 H and C; counted from free tBuOH's C bonded to 3 H and C; its sort is unchecked against measurements", "r²SCAN": -0.82, "RPBE": -0.96, "PBEsol": -0.86}, {"member": "Ru(0001), with a quarter layer of O in hcp hollows (2×2)", "note": "1s of C in tBuOH, bonded to 3 H and C; counted from free tBuOH's C bonded to 3 H and C; its own record has a doubt; its sort is unchecked against measurements. With a hole in every cell the work function is under 2 eV, so the species probably draws too many electrons.", "r²SCAN": -0.46, "RPBE": -0.52, "PBEsol": -0.47}], "agreement": {"margin": 0.1, "all methods": {"on_each_member's_sign": {"agree": 2, "disagree": 0}, "on_each_pair's_order": {"agree": 1, "disagree": 0}}, "RPBE against r²SCAN": {"on_each_member's_sign": {"agree": 2, "disagree": 0}, "on_each_pair's_order": {"agree": 1, "disagree": 0}, "mean_difference": -0.1, "mean_absolute_difference_as_percent_of_the_mean_size": 15.6, "mean_absolute_difference_in_changes_between_members_as_percent_of_their_mean_size": 22.2}, "PBEsol against r²SCAN": {"on_each_member's_sign": {"agree": 2, "disagree": 0}, "on_each_pair's_order": {"agree": 1, "disagree": 0}, "mean_difference": -0.025, "mean_absolute_difference_as_percent_of_the_mean_size": 3.9, "mean_absolute_difference_in_changes_between_members_as_percent_of_their_mean_size": 8.3}}}, {"quantity": "shift from the substrate's own line, of a surface atom that the species has changed, in eV", "methods_and_checks": ["Plane-wave PAW DFT in VASP 6.6.1, as the difference of total energies with and without a core hole, corrected on a surface for the hole's periodic images. Each functional takes the same structure, which r²SCAN+rVV10 in our DFT code relaxed, mostly from a learned potential's proposal. Each element's binding energies are tied to one measured line, so the functionals' agreement on their size shows little, and it's their changes between members that test them. The runs have a frozen core, and on our test molecules r²SCAN's 2p shifts of Al, Si, P and S were on average 6 to 7% larger than all-electron PySCF's, by up to 0.6 eV, and some metals' were off by as large a share or more. A small shift whose initial- and final-state parts nearly cancel can be off by a larger one. A member with unlike atoms of an element gives the sort that its note names. Unless the quantity names an element, that atom can be of another element from one member to the next, as the one that binds comes first. Outside metals each face has its own zero, its vacuum level, so a change of binding energy between faces includes that of their potentials, and spectra wouldn't show it as it stands. Members can differ in their site and coverage, and their own records have the known errors."], "members": [{"member": "bare Ru(0001)", "note": "3d5/2 of surface Ru bonded to 9 Ru, and to O of the species; its sort is unchecked against measurements", "r²SCAN": -0.18, "RPBE": -0.19, "PBEsol": -0.15}, {"member": "Ru(0001), with a quarter layer of O in hcp hollows (2×2)", "note": "3d5/2 of surface Ru bonded to 9 Ru, and to O of the species; its sort is unchecked against measurements", "r²SCAN": -0.31, "RPBE": -0.3, "PBEsol": -0.26}], "agreement": {"margin": 0.1, "all methods": {"on_each_member's_sign": {"agree": 2, "disagree": 0}, "on_each_pair's_order": {"agree": 1, "disagree": 0}}, "RPBE against r²SCAN": {"on_each_member's_sign": {"agree": 2, "disagree": 0}, "on_each_pair's_order": {"agree": 1, "disagree": 0}, "mean_difference": 0.0, "mean_absolute_difference_as_percent_of_the_mean_size": 4.1, "mean_absolute_difference_in_changes_between_members_as_percent_of_their_mean_size": 15.4}, "PBEsol against r²SCAN": {"on_each_member's_sign": {"agree": 2, "disagree": 0}, "on_each_pair's_order": {"agree": 1, "disagree": 0}, "mean_difference": 0.04, "mean_absolute_difference_as_percent_of_the_mean_size": 16.3, "mean_absolute_difference_in_changes_between_members_as_percent_of_their_mean_size": 15.4}}}]}